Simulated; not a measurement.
{"material": "amorphous Ba₀.₉Al₀.₁O₁.₀₅ on 3C-SiC", "family": "amorphous insulators on silicon, germanium and other cubic channels", "design": {"channel": "3C-SiC", "host": "Ba", "guest": "Al", "share": 0.1, "nitrogen": 0}, "what": "one periodic stack of amorphous Ba₀.₉Al₀.₁O₁.₀₅ and 3C-SiC(001), with two interfaces", "formula": "Al4Ba32C60O58Si70", "method": "A stack is periodic, with two abrupt interfaces on 3C-SiC(001), and has no native oxide, interlayer, hydrogen or fixed charge. Both of the channel's faces end in Si. The insulator has just enough extra anions to take the electrons of the faces' cut bonds. The insulator was melted and quenched between the faces by the learned potential PET-MAD, with every mass set to 25 u, under restraints that keep the channel whole, its back bonds free of anions, the anions apart and the film unpolarised. Then r²SCAN relaxed it for up to about eight steps at one k-point, with the channel's inner planes held, and lined up the two sides by the potentials at their atoms. The insulator's edges are medians over 6 cells of the glass alone, which PET-MAD quenched and r²SCAN relaxed. They are from PBE0 with 1/ε∞ of exact exchange, in one snapshot of PET-MAD's zero-point and 300 K vibrations. The channel's edges are HSE06's at r²SCAN's lattice, with the valence edge raised as spin–orbit coupling raises r²SCAN's. The code is our DFT code, but for the channel's lattice and spin–orbit shift and the glass's ε∞, which are VASP's.", "check_against_measurements": {"summary": "This method failed its check, against internal photoemission from one group on 12 channels and photoemission from seven groups on silicon. Between channels, a change in the insulator's conduction edge over the channel's valence edge was 0.68 eV off (root mean square), where 0.5 was allowed and predicting no change gives 0.70. A change of insulator was 0.69 eV off for electrons, against 0.64, and 0.87 for holes, against 0.92. Without silica, both were about twice as far off as predicting no change. Against internal photoemission, the conduction edges of insulators other than silica lay 0.5 eV too low on silicon, on average, and 0.5 eV too high on germanium. Barriers for holes were 0.7 eV too high on average, and Al₂O₃'s and HfO₂'s on silicon 0.9 to 2.3 eV too high. Nine of the alloy channels weren't compared, SiGe among them. The channel's gap, which the barrier for electrons subtracts, is unchecked, as are the density, the permittivity and the bonds.", "properties": {}}, "caveats": ["The potential feels no long-range field, and it sets where the ions near the interface end up, and so the interface's dipole. Melting eight pairs again in r²SCAN moved their mean barriers by up to 0.7 eV, and the standard errors leave that out.", "A stack has a gap if r²SCAN gives it over 0.3 eV at its one k-point. The others are averaged in, and the mean is unsound if they are the majority.", "By our own rule, a cell is partly crystallised if its cations' strongest Bragg peak is over half a perfect crystal's. Glassy ones have 0.15 to 0.4 of it, and some lie between.", "The hybrid's gaps of these glasses can miss those of real films by about 2 eV either way. Silica's is 9.9 eV against a measured 8.9 (Afanas'ev and Stesmans, 2000)."], "this_stack": {"electron_barrier_ev": 1.296, "hole_barrier_ev": 0.594, "r2scan_gap_at_one_k_point_ev": 1.875}, "mean_of_all_stacks": {"electron_barrier_ev": 1.633, "hole_barrier_ev": 0.257, "percent_with_a_gap": 100.0}, "partly_crystallised": false, "strongest_bragg_peak_of_the_cations": 0.446, "mean_atom_of_the_channel_faces": {"bonds_to_insulator_anions": 2.0, "bonds_to_insulator_cations": 0.0, "bonds_along_the_face": 0.0, "share_with_under_four_bonds": 0.0}, "largest_force_left_ev_angstrom": 0.148, "quench_ps": 13.8, "structure_from_learned_potential": {"lattice_angstrom": [[8.708, 4.354, 0.0], [-4.354, 8.708, 0.0], [0.0, 0.0, 36.892]], "sites_fractional": [["Si", 0.0096, 0.0038, 0.3505], ["Si", 0.2875, 0.0947, 0.3509], ["Si", 0.2145, 0.4063, 0.35], ["Si", 0.5034, 0.5012, 0.353], ["Si", 0.3628, 0.7901, 0.3617], ["Si", 0.7259, 0.9126, 0.3588], ["Si", 0.5669, 0.2046, 0.3599], ["Si", 0.9303, 0.3023, 0.3582], ["Si", 0.7928, 0.5995, 0.3522], ["Si", 0.0767, 0.6928, 0.3495], ["C", 0.2509, 0.2499, 0.3228], ["C", 0.3442, 0.9405, 0.3263], ["C", 0.4443, 0.6553, 0.3277], ["C", 0.5468, 0.3494, 0.325], ["C", 0.6505, 0.0568, 0.3295], ["C", 0.7487, 0.7561, 0.326], ["C", 0.8514, 0.445, 0.3266], ["C", 0.9562, 0.1559, 0.3245], ["C", 0.0463, 0.8495, 0.3224], ["C", 0.1478, 0.5499, 0.3223], ["Si", 0.1007, 0.2017, 0.2937], ["Si", 0.1996, 0.8972, 0.2943], ["Si", 0.3006, 0.6026, 0.2947], ["Si", 0.4018, 0.2998, 0.2941], ["Si", 0.5011, 0.9973, 0.2974], ["Si", 0.5965, 0.7048, 0.2966], ["Si", 0.7002, 0.3961, 0.296], ["Si", 0.7984, 0.1046, 0.2967], ["Si", 0.8955, 0.8008, 0.2941], ["Si", 0.9969, 0.4971, 0.2943], ["C", 0.15, 0.05, 0.2655], ["C", 0.45, 0.15, 0.2655], ["C", 0.35, 0.45, 0.2655], ["C", 0.65, 0.55, 0.2655], ["C", 0.55, 0.85, 0.2655], ["C", 0.85, 0.95, 0.2655], ["C", 0.75, 0.25, 0.2655], ["C", 0.05, 0.35, 0.2655], ["C", 0.95, 0.65, 0.2655], ["C", 0.25, 0.75, 0.2655], ["Si", 0.0, 0.0, 0.236], ["Si", 0.3, 0.1, 0.236], ["Si", 0.2, 0.4, 0.236], ["Si", 0.5, 0.5, 0.236], ["Si", 0.4, 0.8, 0.236], ["Si", 0.7, 0.9, 0.236], ["Si", 0.6, 0.2, 0.236], ["Si", 0.9, 0.3, 0.236], ["Si", 0.8, 0.6, 0.236], ["Si", 0.1, 0.7, 0.236], ["C", 0.25, 0.25, 0.2065], ["C", 0.35, 0.95, 0.2065], ["C", 0.45, 0.65, 0.2065], ["C", 0.55, 0.35, 0.2065], ["C", 0.65, 0.05, 0.2065], ["C", 0.75, 0.75, 0.2065], ["C", 0.85, 0.45, 0.2065], ["C", 0.95, 0.15, 0.2065], ["C", 0.05, 0.85, 0.2065], ["C", 0.15, 0.55, 0.2065], ["Si", 0.1, 0.2, 0.177], ["Si", 0.2, 0.9, 0.177], ["Si", 0.3, 0.6, 0.177], ["Si", 0.4, 0.3, 0.177], ["Si", 0.5, 1.0, 0.177], ["Si", 0.6, 0.7, 0.177], ["Si", 0.7, 0.4, 0.177], ["Si", 0.8, 0.1, 0.177], ["Si", 0.9, 0.8, 0.177], ["Si", 1.0, 0.5, 0.177], ["C", 0.15, 0.05, 0.1475], ["C", 0.45, 0.15, 0.1475], ["C", 0.35, 0.45, 0.1475], ["C", 0.65, 0.55, 0.1475], ["C", 0.55, 0.85, 0.1475], ["C", 0.85, 0.95, 0.1475], ["C", 0.75, 0.25, 0.1475], ["C", 0.05, 0.35, 0.1475], ["C", 0.95, 0.65, 0.1475], ["C", 0.25, 0.75, 0.1475], ["Si", 0.0, 0.0, 0.118], ["Si", 0.3, 0.1, 0.118], ["Si", 0.2, 0.4, 0.118], ["Si", 0.5, 0.5, 0.118], ["Si", 0.4, 0.8, 0.118], ["Si", 0.7, 0.9, 0.118], ["Si", 0.6, 0.2, 0.118], ["Si", 0.9, 0.3, 0.118], ["Si", 0.8, 0.6, 0.118], ["Si", 0.1, 0.7, 0.118], ["C", 0.25, 0.25, 0.0885], ["C", 0.35, 0.95, 0.0885], ["C", 0.45, 0.65, 0.0885], ["C", 0.55, 0.35, 0.0885], ["C", 0.65, 0.05, 0.0885], ["C", 0.75, 0.75, 0.0885], ["C", 0.85, 0.45, 0.0885], ["C", 0.95, 0.15, 0.0885], ["C", 0.05, 0.85, 0.0885], ["C", 0.15, 0.55, 0.0885], ["Si", 0.1041, 0.2011, 0.0575], ["Si", 0.2031, 0.8977, 0.0607], ["Si", 0.2999, 0.5963, 0.06], ["Si", 0.396, 0.2978, 0.0578], ["Si", 0.4976, 0.0012, 0.0596], ["Si", 0.6019, 0.6986, 0.0598], ["Si", 0.7043, 0.4019, 0.0578], ["Si", 0.8, 0.1043, 0.0598], ["Si", 0.897, 0.7988, 0.0608], ["Si", 0.997, 0.4979, 0.0572], ["C", 0.1579, 0.0428, 0.0304], ["C", 0.4449, 0.1462, 0.0273], ["C", 0.3468, 0.4505, 0.0282], ["C", 0.6537, 0.5534, 0.0278], ["C", 0.5498, 0.8494, 0.0318], ["C", 0.8465, 0.9493, 0.033], ["C", 0.7555, 0.2522, 0.0273], ["C", 0.053, 0.3491, 0.0246], ["C", 0.9414, 0.6546, 0.0293], ["C", 0.2508, 0.7467, 0.0318], ["Si", 0.003, 0.9841, 0.0074], ["Si", 0.3044, 0.064, 0.9959], ["Si", 0.1971, 0.4291, 0.9948], ["Si", 0.5018, 0.4951, 0.0016], ["Si", 0.4062, 0.7817, 0.0041], ["Si", 0.6936, 0.917, 0.0041], ["Si", 0.5991, 0.2034, 0.0014], ["Si", 0.9118, 0.2728, 0.9938], ["Si", 0.7913, 0.6308, 0.9958], ["Si", 0.0948, 0.7117, 0.0046], ["Ba", 0.0224, 0.209, 0.5153], ["Ba", 0.2338, 0.596, 0.5093], ["O", 0.0511, 0.6038, 0.8337], ["O", 0.685, 0.1381, 0.6684], ["O", 0.2374, 0.3824, 0.955], ["Ba", 0.1619, 0.1737, 0.6041], ["O", 0.574, 0.2328, 0.5767], ["O", 0.1465, 0.7185, 0.5703], ["Ba", 0.9144, 0.6332, 0.7449], ["Ba", 0.8592, 0.8001, 0.5288], ["O", 0.8703, 0.2591, 0.3959], ["Ba", 0.1507, 0.8373, 0.6428], ["Ba", 0.9636, 0.4636, 0.4415], ["O", 0.049, 0.8515, 0.9816], ["O", 0.8833, 0.9559, 0.3758], ["O", 0.2567, 0.1231, 0.9582], ["Ba", 0.6334, 0.6559, 0.909], ["O", 0.4155, 0.14, 0.3757], ["Ba", 0.2401, 0.7554, 0.7947], ["Ba", 0.5943, 0.7253, 0.4453], ["Ba", 0.012, 0.531, 0.6011], ["Ba", 0.1311, 0.4206, 0.6907], ["O", 0.5479, 0.3489, 0.9791], ["O", 0.2524, 0.5, 0.7501], ["Ba", 0.4663, 0.0455, 0.6952], ["Al", 0.9224, 0.7322, 0.8387], ["O", 0.3909, 0.8264, 0.6657], ["O", 0.2279, 0.4237, 0.6273], ["O", 0.2437, 0.8976, 0.5097], ["O", 0.0723, 0.0728, 0.6624], ["Ba", 0.5877, 0.4668, 0.8198], ["O", 0.9312, 0.3462, 0.7384], ["O", 0.7355, 0.7858, 0.9796], ["O", 0.0198, 0.6983, 0.4743], ["Al", 0.361, 0.3537, 0.7481], ["O", 0.9384, 0.6458, 0.3744], ["Ba", 0.4908, 0.0199, 0.5288], ["Ba", 0.7802, 0.1059, 0.6009], ["Ba", 0.4647, 0.7509, 0.6016], ["O", 0.0213, 0.983, 0.5607], ["O", 0.4555, 0.6422, 0.9799], ["Ba", 0.4675, 0.6479, 0.7124], ["O", 0.607, 0.2746, 0.397], ["O", 0.9833, 0.6394, 0.6756], ["O", 0.653, 0.8933, 0.3962], ["Ba", 0.9965, 0.0987, 0.7235], ["O", 0.4677, 0.5446, 0.4833], ["O", 0.6481, 0.5562, 0.3754], ["O", 0.9531, 0.1099, 0.9828], ["O", 0.8149, 0.5645, 0.9572], ["Ba", 0.3751, 0.2793, 0.9068], ["Ba", 0.162, 0.8665, 0.4428], ["O", 0.4118, 0.9729, 0.7646], ["O", 0.6997, 0.7535, 0.7279], ["Ba", 0.7585, 0.7765, 0.6575], ["O", 0.1589, 0.3759, 0.48], ["O", 0.6832, 0.8991, 0.4921], ["O", 0.0841, 0.3657, 0.3752], ["O", 0.693, 0.8476, 0.5912], ["O", 0.2026, 0.7349, 0.3755], ["Ba", 0.4816, 0.3613, 0.6267], ["Ba", 0.6324, 0.8481, 0.7898], ["O", 0.4692, 0.667, 0.7955], ["O", 0.1457, 0.0673, 0.7889], ["Ba", 0.0462, 0.0719, 0.9179], ["Al", 0.3056, 0.1133, 0.772], ["O", 0.3643, 0.9127, 0.9798], ["O", 0.9675, 0.869, 0.8692], ["O", 0.3546, 0.4537, 0.3741], ["Ba", 0.724, 0.1151, 0.4433], ["Ba", 0.7334, 0.3675, 0.6919], ["O", 0.505, 0.3798, 0.7217], ["O", 0.9611, 0.306, 0.5783], ["O", 0.1088, 0.2601, 0.8739], ["O", 0.2684, 0.2065, 0.73], ["O", 0.9073, 0.3191, 0.9526], ["Ba", 0.3806, 0.332, 0.4435], ["O", 0.8327, 0.3113, 0.4842], ["O", 0.5222, 0.2027, 0.4854], ["Ba", 0.12, 0.3715, 0.8103], ["O", 0.1352, 0.5825, 0.9797], ["O", 0.2995, 0.9535, 0.5856], ["Ba", 0.9472, 0.0523, 0.8263], ["O", 0.4053, 0.8139, 0.4029], ["O", 0.9172, 0.8219, 0.7953], ["Al", 0.1764, 0.8896, 0.554], ["O", 0.6114, 0.5683, 0.6501], ["Ba", 0.6334, 0.3857, 0.5199], ["O", 0.5138, 0.4654, 0.8817], ["O", 0.6475, 0.0569, 0.9804], ["O", 0.7557, 0.6655, 0.8469], ["O", 0.3763, 0.2701, 0.7915], ["Ba", 0.0247, 0.4875, 0.9135], ["O", 0.1483, 0.0479, 0.3749]]}, "structure_after_r2scan": {"lattice_angstrom": [[8.708, 4.354, 0.0], [-4.354, 8.708, 0.0], [0.0, 0.0, 36.892]], "sites_fractional": [["Si", 0.0102, 0.0037, 0.3504], ["Si", 0.2888, 0.0945, 0.3506], ["Si", 0.215, 0.4059, 0.3497], ["Si", 0.504, 0.5006, 0.3526], ["Si", 0.366, 0.7882, 0.3614], ["Si", 0.7252, 0.9111, 0.3584], ["Si", 0.5702, 0.2029, 0.3594], ["Si", 0.9309, 0.3015, 0.358], ["Si", 0.7945, 0.5989, 0.3519], ["Si", 0.0787, 0.6933, 0.3497], ["C", 0.2516, 0.2498, 0.3225], ["C", 0.3453, 0.9402, 0.3262], ["C", 0.4452, 0.6546, 0.3272], ["C", 0.5479, 0.3485, 0.3248], ["C", 0.6511, 0.0556, 0.329], ["C", 0.7494, 0.7553, 0.3256], ["C", 0.8521, 0.4444, 0.3263], ["C", 0.9568, 0.1555, 0.3242], ["C", 0.0468, 0.8492, 0.3222], ["C", 0.1487, 0.5501, 0.3222], ["Si", 0.101, 0.2018, 0.2939], ["Si", 0.2001, 0.8969, 0.2945], ["Si", 0.3009, 0.6028, 0.2948], ["Si", 0.4023, 0.2996, 0.2942], ["Si", 0.5014, 0.9973, 0.2975], ["Si", 0.5972, 0.7044, 0.2966], ["Si", 0.7007, 0.396, 0.2961], ["Si", 0.7991, 0.1041, 0.2968], ["Si", 0.8961, 0.801, 0.2943], ["Si", 0.9977, 0.4971, 0.2945], ["C", 0.15, 0.05, 0.2655], ["C", 0.45, 0.15, 0.2655], ["C", 0.35, 0.45, 0.2655], ["C", 0.65, 0.55, 0.2655], ["C", 0.55, 0.85, 0.2655], ["C", 0.85, 0.95, 0.2655], ["C", 0.75, 0.25, 0.2655], ["C", 0.05, 0.35, 0.2655], ["C", 0.95, 0.65, 0.2655], ["C", 0.25, 0.75, 0.2655], ["Si", 0.0, 0.0, 0.236], ["Si", 0.3, 0.1, 0.236], ["Si", 0.2, 0.4, 0.236], ["Si", 0.5, 0.5, 0.236], ["Si", 0.4, 0.8, 0.236], ["Si", 0.7, 0.9, 0.236], ["Si", 0.6, 0.2, 0.236], ["Si", 0.9, 0.3, 0.236], ["Si", 0.8, 0.6, 0.236], ["Si", 0.1, 0.7, 0.236], ["C", 0.25, 0.25, 0.2065], ["C", 0.35, 0.95, 0.2065], ["C", 0.45, 0.65, 0.2065], ["C", 0.55, 0.35, 0.2065], ["C", 0.65, 0.05, 0.2065], ["C", 0.75, 0.75, 0.2065], ["C", 0.85, 0.45, 0.2065], ["C", 0.95, 0.15, 0.2065], ["C", 0.05, 0.85, 0.2065], ["C", 0.15, 0.55, 0.2065], ["Si", 0.1, 0.2, 0.177], ["Si", 0.2, 0.9, 0.177], ["Si", 0.3, 0.6, 0.177], ["Si", 0.4, 0.3, 0.177], ["Si", 0.5, 1.0, 0.177], ["Si", 0.6, 0.7, 0.177], ["Si", 0.7, 0.4, 0.177], ["Si", 0.8, 0.1, 0.177], ["Si", 0.9, 0.8, 0.177], ["Si", 1.0, 0.5, 0.177], ["C", 0.15, 0.05, 0.1475], ["C", 0.45, 0.15, 0.1475], ["C", 0.35, 0.45, 0.1475], ["C", 0.65, 0.55, 0.1475], ["C", 0.55, 0.85, 0.1475], ["C", 0.85, 0.95, 0.1475], ["C", 0.75, 0.25, 0.1475], ["C", 0.05, 0.35, 0.1475], ["C", 0.95, 0.65, 0.1475], ["C", 0.25, 0.75, 0.1475], ["Si", 0.0, 0.0, 0.118], ["Si", 0.3, 0.1, 0.118], ["Si", 0.2, 0.4, 0.118], ["Si", 0.5, 0.5, 0.118], ["Si", 0.4, 0.8, 0.118], ["Si", 0.7, 0.9, 0.118], ["Si", 0.6, 0.2, 0.118], ["Si", 0.9, 0.3, 0.118], ["Si", 0.8, 0.6, 0.118], ["Si", 0.1, 0.7, 0.118], ["C", 0.25, 0.25, 0.0885], ["C", 0.35, 0.95, 0.0885], ["C", 0.45, 0.65, 0.0885], ["C", 0.55, 0.35, 0.0885], ["C", 0.65, 0.05, 0.0885], ["C", 0.75, 0.75, 0.0885], ["C", 0.85, 0.45, 0.0885], ["C", 0.95, 0.15, 0.0885], ["C", 0.05, 0.85, 0.0885], ["C", 0.15, 0.55, 0.0885], ["Si", 0.104, 0.2012, 0.0572], ["Si", 0.2035, 0.8984, 0.0603], ["Si", 0.2994, 0.5963, 0.0597], ["Si", 0.3962, 0.2979, 0.0577], ["Si", 0.4981, 0.0005, 0.0596], ["Si", 0.6022, 0.699, 0.0596], ["Si", 0.7042, 0.4018, 0.0577], ["Si", 0.8003, 0.1042, 0.0597], ["Si", 0.8968, 0.7994, 0.0606], ["Si", 0.9972, 0.4985, 0.0571], ["C", 0.159, 0.0437, 0.0297], ["C", 0.4469, 0.1458, 0.0278], ["C", 0.3463, 0.45, 0.0277], ["C", 0.6544, 0.5534, 0.0277], ["C", 0.5496, 0.8495, 0.0316], ["C", 0.8469, 0.9501, 0.0327], ["C", 0.7552, 0.252, 0.0274], ["C", 0.0521, 0.3499, 0.0244], ["C", 0.9421, 0.6556, 0.0293], ["C", 0.2509, 0.7469, 0.0316], ["Si", 0.0031, 0.9852, 0.0067], ["Si", 0.3101, 0.0656, 0.9961], ["Si", 0.1948, 0.4289, 0.9942], ["Si", 0.5021, 0.4966, 0.0015], ["Si", 0.4058, 0.7822, 0.0037], ["Si", 0.6937, 0.9171, 0.004], ["Si", 0.5997, 0.2026, 0.0016], ["Si", 0.9097, 0.2743, 0.9938], ["Si", 0.7927, 0.6317, 0.9958], ["Si", 0.0951, 0.7125, 0.0043], ["Ba", 0.0385, 0.1977, 0.5188], ["Ba", 0.2532, 0.5766, 0.5106], ["O", 0.0847, 0.6241, 0.8338], ["O", 0.672, 0.1735, 0.6651], ["O", 0.2279, 0.3826, 0.9536], ["Ba", 0.1947, 0.1509, 0.6083], ["O", 0.6, 0.2143, 0.5741], ["O", 0.166, 0.6978, 0.573], ["Ba", 0.9726, 0.6297, 0.7517], ["Ba", 0.8902, 0.7877, 0.5316], ["O", 0.8735, 0.2568, 0.3956], ["Ba", 0.188, 0.8166, 0.6476], ["Ba", 0.9772, 0.45, 0.443], ["O", 0.0492, 0.8521, 0.9812], ["O", 0.8817, 0.9565, 0.3748], ["O", 0.2808, 0.1324, 0.9579], ["Ba", 0.6548, 0.68, 0.9094], ["O", 0.4179, 0.1398, 0.3749], ["Ba", 0.2761, 0.7959, 0.8097], ["Ba", 0.6069, 0.7182, 0.4456], ["Ba", 0.047, 0.5102, 0.6073], ["Ba", 0.1635, 0.3948, 0.6954], ["O", 0.5479, 0.3486, 0.9791], ["O", 0.2831, 0.5021, 0.7518], ["Ba", 0.4738, 0.0522, 0.6964], ["Al", 0.9599, 0.7556, 0.8396], ["O", 0.4286, 0.8183, 0.6702], ["O", 0.263, 0.395, 0.6326], ["O", 0.2793, 0.8662, 0.5127], ["O", 0.1378, 0.0556, 0.6728], ["Ba", 0.6184, 0.4848, 0.821], ["O", 0.9778, 0.3218, 0.7503], ["O", 0.7362, 0.7866, 0.9793], ["O", 0.0467, 0.6833, 0.4751], ["Al", 0.3994, 0.365, 0.7559], ["O", 0.9396, 0.6449, 0.3739], ["Ba", 0.5159, 0.0027, 0.5293], ["Ba", 0.7995, 0.0974, 0.603], ["Ba", 0.5082, 0.7419, 0.6071], ["O", 0.0577, 0.9702, 0.5612], ["O", 0.4559, 0.6426, 0.9795], ["Ba", 0.4999, 0.6528, 0.7214], ["O", 0.6136, 0.2688, 0.3966], ["O", 0.023, 0.6187, 0.6807], ["O", 0.6535, 0.8901, 0.3957], ["Ba", 0.0594, 0.0784, 0.7349], ["O", 0.4813, 0.5289, 0.4801], ["O", 0.6491, 0.5552, 0.3744], ["O", 0.9553, 0.1123, 0.9823], ["O", 0.818, 0.569, 0.9567], ["Ba", 0.4061, 0.3029, 0.9119], ["Ba", 0.1878, 0.8544, 0.4457], ["O", 0.4699, 0.9939, 0.769], ["O", 0.7494, 0.7295, 0.7338], ["Ba", 0.799, 0.7513, 0.6639], ["O", 0.1722, 0.3568, 0.48], ["O", 0.7105, 0.883, 0.4936], ["O", 0.0844, 0.365, 0.3745], ["O", 0.7363, 0.8331, 0.597], ["O", 0.2052, 0.7368, 0.3751], ["Ba", 0.5247, 0.3504, 0.6266], ["Ba", 0.6809, 0.8553, 0.791], ["O", 0.4986, 0.6862, 0.7995], ["O", 0.2051, 0.0647, 0.7982], ["Ba", 0.0679, 0.0828, 0.9197], ["Al", 0.3588, 0.1254, 0.7803], ["O", 0.3627, 0.9124, 0.9794], ["O", 0.01, 0.8915, 0.8693], ["O", 0.3556, 0.4525, 0.3735], ["Ba", 0.736, 0.1038, 0.4424], ["Ba", 0.7656, 0.3676, 0.7015], ["O", 0.5573, 0.399, 0.7376], ["O", 0.9918, 0.2855, 0.5843], ["O", 0.0865, 0.267, 0.8719], ["O", 0.3143, 0.2138, 0.738], ["O", 0.8992, 0.3211, 0.9529], ["Ba", 0.392, 0.3196, 0.4421], ["O", 0.8486, 0.2925, 0.4853], ["O", 0.533, 0.1835, 0.4838], ["Ba", 0.1502, 0.3888, 0.8117], ["O", 0.1356, 0.5834, 0.9794], ["O", 0.33, 0.9281, 0.5892], ["Ba", 0.9794, 0.0845, 0.828], ["O", 0.4126, 0.8035, 0.4025], ["O", 0.9624, 0.8429, 0.7954], ["Al", 0.2077, 0.8669, 0.557], ["O", 0.6529, 0.5521, 0.6561], ["Ba", 0.6429, 0.3695, 0.5179], ["O", 0.539, 0.4849, 0.884], ["O", 0.6475, 0.057, 0.9801], ["O", 0.7933, 0.6892, 0.8482], ["O", 0.4112, 0.287, 0.8002], ["Ba", 0.0201, 0.4873, 0.9134], ["O", 0.1498, 0.0474, 0.3743]]}, "definitions": "The barrier for holes is the channel's valence edge less the insulator's, and that for electrons is the insulator's conduction edge less the channel's. By our own rule, the glass's valence edge passes over one filled level for every 20 anions, which in oxides usually puts it 0.2 to 0.7 eV under the highest, and with nitrogen can put it further. Its conduction edge passes over up to as many empty levels that are spread over fewer than ten atoms.", "run_times": ["r²SCAN and HSE06 on the channel's crystal in our DFT code (8 atoms): 9 s on 16 vCPUs (AMD EPYC).", "melt, quench and vibrations of the glass with PET-MAD, 6 runs (90 atoms): 2,175 to 2,946 s each on 4 vCPUs (AMD EPYC).", "r²SCAN relaxation of the glass in our DFT code, 6 runs (90 atoms): 245 to 1,020 s each on 16 vCPUs (AMD EPYC, Intel Xeon).", "levels of the glass in our DFT code, once with HSE06 and twice with dielectric-dependent PBE0, 6 runs (90 atoms): 290 to 783 s each on 16 vCPUs (AMD EPYC, Intel Xeon).", "melt and quench of the insulator on the channel with PET-MAD, 10 runs (224 atoms): 1,089 to 1,549 s each on 16 vCPUs (AMD EPYC).", "r²SCAN relaxation of the stack in our DFT code, 10 runs (224 atoms): 145 to 500 s each on 16 vCPUs (AMD EPYC, Intel Xeon)."]}